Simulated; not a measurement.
{"formula": "Rb2U3PuO12", "space_group": "R-3m", "property": "band gap", "method": {"name": "HSE06, without phonons or spin–orbit coupling", "program": "dft", "known_error": "We have no test on such magnets, and in our tests on four magnetic dioxides of actinides HSE06 missed the measured gap by 0.3 eV on average."}, "notes": ["The least direct gap is taken within one spin.", "HSE06 with spin–orbit coupling isn't set up here for magnets.", "Spin–orbit coupling, which is left out, splits a partly filled f shell, and may change this gap markedly.", "Coordinates of k are in the reciprocal axes of the conventional cell.", "The remaining notes are on the crystal's structure and ground state.", "A partly filled 5f shell has several states in r²SCAN, and a calculation can end in one that is up to 0.1 eV per atom above the lowest, with another gap and another ranking of the magnetic orders.", "r²SCAN puts the filled 5f levels of plutonium too high and the empty ones too low, so the real gap may be much wider than r²SCAN's, as it was by 1.5 to 2 eV in our tests of three dioxides.", "The ground state's two gaps alone don't show whether spin–orbit coupling has inverted the bands.", "r²SCAN can choose the wrong magnetic order, or give one to a crystal that really has none."], "caution": "The crystal's structure or ground state is in some doubt; see the notes after the results.", "structure": {"cell": {"a": 7.989, "c": 19.238}, "sites": [["Rb", "6c", 0, 0, 0.3414], ["U", "9d", 0.5, 0, 0.5], ["Pu", "3a", 0, 0, 0], ["O", "18h", 0.1229, 0.8771, 0.1883], ["O", "18h", 0.1323, 0.8677, 0.9349]], "relaxed_in": "r²SCAN", "starting_structure": "a calculated one from the Alexandria database"}, "values": {"band_gap_eV": 3.21, "gap_type": "indirect", "valence_top_at": "zone-boundary point k = (0.5, 0, 0.5)", "conduction_bottom_at": "Γ", "least_direct_gap_eV": 3.3, "least_direct_gap_at": "Γ", "band_gap_with_spin_orbit_eV": null}, "ground_state": {"method": "r²SCAN", "program": "dft", "energy_above_hull_meV_per_atom": 68, "band_gap_eV": 1.1, "band_gap_with_spin_orbit_eV": 0.8, "magnetic_order": "ferromagnetic", "kind_of_order_is_decided_in_this_method": false}, "notes_on_the_results": {"notes": ["Both edges belong to the majority spin.", "The remaining notes are on the crystal's structure and ground state.", "The ground state's moments on plutonium are the spins alone, without the orbital moments that spin–orbit coupling brings. The real moments on plutonium, and their order, may be quite different, or they may vanish.", "The magnetic order is undecided, since the lowest states are too close to rank with confidence. The spins lie 7.9 Å or more apart and hardly couple, so they would be paramagnetic at all but the lowest temperatures."]}, "run_times": {"this_property": ["HSE06 single point with band energies, 2 runs (18 atoms, 3×3×3 k-mesh, bands at 3 k-points, spin-polarised): 5.2 to 7.6 min each on 16 vCPUs (Intel Xeon).", "PBEsol+U single point, 2 runs (18 atoms, 2×2×2 k-mesh, spin-polarised): 23 to 26 s each on 4 vCPUs (Intel Xeon).", "PBEsol+U search for the lowest filling of the orbitals (18 atoms, 2×2×2 k-mesh, spin-polarised, light settings): 3.8 min on 4 vCPUs (Intel Xeon).", "Together these used 3.7 vCPU-hours."]}}